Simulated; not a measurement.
{"series": "Crystals of M2(OtBu)6 (OtBu is CC(C)(C)[O-])", "what_changes": "the metal M, or the crystal's form", "about": "These values are gathered from the members' own records, and the series may have further members that aren't given here. A pair of members is compared in the methods that have both. The methods disagree on it if two put it in opposite orders, each by more than any stated margin, and it's otherwise too close to tell if one is within that margin. Signs are counted likewise. A percentage is null where the mean size is within the margin. Agreement between methods doesn't show that they're right.", "quantities": [{"quantity": "the static energy of sublimation, in kJ/mol", "methods_and_checks": ["Plane-wave PAW DFT in VASP 6.6.1, at 520 eV, without spin–orbit coupling. rev-vdW-DF2 relaxed the crystal, with its cell and in its starting symmetry unless a mode at Γ proved clearly unstable, and the free molecule. r²SCAN-D4, r²SCAN+rVV10 and, in all but the dearest crystals, PBE0-D4 are single points on those structures. The compound is taken to stay this crystal and to evaporate whole: melting, other crystal forms, the loss of a ligand and decomposition weren't calculated, so a value doesn't show that it can be sublimed. In a check against measurements, rev-vdW-DF2 met our marks for enthalpies and temperatures, but missed our mark for changes between like compounds. They're mostly halides, carbonyls, cyclopentadienyls and β-diketonates, with no amide or alkoxide. Some vibrations, single points and gases' shapes were redone after its first scores. On 69 measured crystals the enthalpy's mean error was 13% in rev-vdW-DF2, 13% in r²SCAN-D4, 19% in r²SCAN+rVV10 and 11% in PBE0-D4, with biases of +8%, +3%, +17% and +3%. Part of that is the measurements', as two of one compound differ by 13% on average, in the 39 that have several. In rev-vdW-DF2 the change between 92 like pairs was off by 14 kJ/mol (81% of its mean size), with the right sign in 40 of the 53 changes of 10 kJ/mol or more. On 29, the kelvins at which a measured pressure is reached were off by 8%, 12%, 8% and 12%, in that order of methods, and the pressures by a mean 1.0, 1.6, 1.0 and 1.7 powers of ten. For the 16 metal-organics, hypothetical packings included, log10 of the calculated pressure over the measured one averaged +1.2, +1.9, +0.1 and +2.4, and 9 M(acac)3's entropies of sublimation were 12 to 20% too high, which r²SCAN+rVV10's high enthalpies offset. Hypothetical packings were off by 24% in 25 enthalpies and 15% in 6 temperatures, in rev-vdW-DF2. The worst temperature, ZrBr4's, was off by -44%."], "members": [{"member": "Al2(OtBu)6 in P-1, hypothetical, packed as its analogue in COD 4116166", "rev-vdW-DF2": 139.4, "r²SCAN-D4": 116.2, "r²SCAN+rVV10": 138.7, "PBE0-D4": 111.1}, {"member": "Ga2(OtBu)6 in P-1, hypothetical, packed as its analogue in COD 4116166", "rev-vdW-DF2": 144.5, "r²SCAN-D4": 123.8, "r²SCAN+rVV10": 145.5, "PBE0-D4": 119.5}, {"member": "In2(OtBu)6 in P-1, COD 4116166", "note": "Free In2(OtBu)6 has 1 mode under 15 cm⁻¹ in size. Unless it's only a group's turning, such a mode swings too far in the harmonic model, and each may overstate the pressure two to four times.", "rev-vdW-DF2": 147.3, "r²SCAN-D4": 126.8, "r²SCAN+rVV10": 150.7, "PBE0-D4": 122.2}], "agreement": {"margin": 2.0, "all methods": {"on_each_member's_sign": {"agree": 3, "disagree": 0}, "on_each_pair's_order": {"agree": 3, "disagree": 0}}, "r²SCAN-D4 against rev-vdW-DF2": {"on_each_member's_sign": {"agree": 3, "disagree": 0}, "on_each_pair's_order": {"agree": 3, "disagree": 0}, "mean_difference": -21.5, "mean_absolute_difference_as_percent_of_the_mean_size": 14.9, "mean_absolute_difference_in_changes_between_members_as_percent_of_their_mean_size": 34.2}, "r²SCAN+rVV10 against rev-vdW-DF2": {"on_each_member's_sign": {"agree": 3, "disagree": 0}, "on_each_pair's_order": {"agree": 3, "disagree": 0}, "mean_difference": 1.23, "mean_absolute_difference_as_percent_of_the_mean_size": 1.2, "mean_absolute_difference_in_changes_between_members_as_percent_of_their_mean_size": 51.9}, "PBE0-D4 against rev-vdW-DF2": {"on_each_member's_sign": {"agree": 3, "disagree": 0}, "on_each_pair's_order": {"agree": 3, "disagree": 0}, "mean_difference": -26.1, "mean_absolute_difference_as_percent_of_the_mean_size": 18.2, "mean_absolute_difference_in_changes_between_members_as_percent_of_their_mean_size": 41.8}}}, {"quantity": "the temperature at which the crystal's vapour pressure is 133 Pa, in K", "methods_and_checks": ["Plane-wave PAW DFT in VASP 6.6.1, at 520 eV, without spin–orbit coupling. rev-vdW-DF2 relaxed the crystal, with its cell and in its starting symmetry unless a mode at Γ proved clearly unstable, and the free molecule. r²SCAN-D4, r²SCAN+rVV10 and, in all but the dearest crystals, PBE0-D4 are single points on those structures. The compound is taken to stay this crystal and to evaporate whole: melting, other crystal forms, the loss of a ligand and decomposition weren't calculated, so a value doesn't show that it can be sublimed. Every method shares rev-vdW-DF2's harmonic vibrations. The crystal has no thermal expansion or disorder, which overstates the entropy of sublimation and the pressure. The gas is ideal, with one conformer and any mirror image. Above its melting point the real pressure is the liquid's, which is lower. In a check against measurements, rev-vdW-DF2 met our marks for enthalpies and temperatures, but missed our mark for changes between like compounds. They're mostly halides, carbonyls, cyclopentadienyls and β-diketonates, with no amide or alkoxide. Some vibrations, single points and gases' shapes were redone after its first scores. On 69 measured crystals the enthalpy's mean error was 13% in rev-vdW-DF2, 13% in r²SCAN-D4, 19% in r²SCAN+rVV10 and 11% in PBE0-D4, with biases of +8%, +3%, +17% and +3%. Part of that is the measurements', as two of one compound differ by 13% on average, in the 39 that have several. In rev-vdW-DF2 the change between 92 like pairs was off by 14 kJ/mol (81% of its mean size), with the right sign in 40 of the 53 changes of 10 kJ/mol or more. On 29, the kelvins at which a measured pressure is reached were off by 8%, 12%, 8% and 12%, in that order of methods, and the pressures by a mean 1.0, 1.6, 1.0 and 1.7 powers of ten. For the 16 metal-organics, hypothetical packings included, log10 of the calculated pressure over the measured one averaged +1.2, +1.9, +0.1 and +2.4, and 9 M(acac)3's entropies of sublimation were 12 to 20% too high, which r²SCAN+rVV10's high enthalpies offset. Hypothetical packings were off by 24% in 25 enthalpies and 15% in 6 temperatures, in rev-vdW-DF2. The worst temperature, ZrBr4's, was off by -44%."], "members": [{"member": "Al2(OtBu)6 in P-1, hypothetical, packed as its analogue in COD 4116166", "rev-vdW-DF2": 432.0, "r²SCAN-D4": 357.0, "r²SCAN+rVV10": 430.0, "PBE0-D4": 341.0}, {"member": "Ga2(OtBu)6 in P-1, hypothetical, packed as its analogue in COD 4116166", "rev-vdW-DF2": 456.0, "r²SCAN-D4": 388.0, "r²SCAN+rVV10": 459.0, "PBE0-D4": 374.0}, {"member": "In2(OtBu)6 in P-1, COD 4116166", "note": "Free In2(OtBu)6 has 1 mode under 15 cm⁻¹ in size. Unless it's only a group's turning, such a mode swings too far in the harmonic model, and each may overstate the pressure two to four times.", "rev-vdW-DF2": 442.0, "r²SCAN-D4": 378.0, "r²SCAN+rVV10": 452.0, "PBE0-D4": 364.0}], "agreement": {"margin": 5.0, "all methods": {"on_each_member's_sign": {"agree": 3, "disagree": 0}, "on_each_pair's_order": {"agree": 3, "disagree": 0}}, "r²SCAN-D4 against rev-vdW-DF2": {"on_each_member's_sign": {"agree": 3, "disagree": 0}, "on_each_pair's_order": {"agree": 3, "disagree": 0}, "mean_difference": -69.0, "mean_absolute_difference_as_percent_of_the_mean_size": 15.6, "mean_absolute_difference_in_changes_between_members_as_percent_of_their_mean_size": 45.8}, "r²SCAN+rVV10 against rev-vdW-DF2": {"on_each_member's_sign": {"agree": 3, "disagree": 0}, "on_each_pair's_order": {"agree": 3, "disagree": 0}, "mean_difference": 3.67, "mean_absolute_difference_as_percent_of_the_mean_size": 1.1, "mean_absolute_difference_in_changes_between_members_as_percent_of_their_mean_size": 50.0}, "PBE0-D4 against rev-vdW-DF2": {"on_each_member's_sign": {"agree": 3, "disagree": 0}, "on_each_pair's_order": {"agree": 3, "disagree": 0}, "mean_difference": -83.7, "mean_absolute_difference_as_percent_of_the_mean_size": 18.9, "mean_absolute_difference_in_changes_between_members_as_percent_of_their_mean_size": 54.2}}}]}